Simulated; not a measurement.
{"formula": "K2MoO3S", "space_group": "C2/m", "property": "spin–orbit splittings at the band edges", "method": {"name": "r²SCAN with spin–orbit coupling", "program": "dft", "known_error": "In our tests on 11 semiconductors with no atom heavier than tellurium, r²SCAN's split-off energies were typically 5% under the measured ones (in Carrier and Wei, arXiv:cond-mat/0403409), while its gaps are usually too narrow, and its spin splittings have had only one test against measurement (Sakano et al., arXiv:1205.3005)."}, "notes": ["The bands, and so the gap, were made self-consistent with spin–orbit coupling, with no atom moved.", "The crystal has an inversion, which with time reversal keeps every level twofold, so no band's spins are split.", "Coordinates of k are in the reciprocal axes of the conventional cell.", "The remaining notes are on the crystal's structure and ground state.", "In a wide-gap oxide of Ti, V, Nb, Ta, Mo or W, the gap in r²SCAN is typically 0 to 15% below the measured edge of absorption, by our tests."], "values": {"r²SCAN_gap_without_the_coupling_eV": 3.25, "r²SCAN_gap_with_the_coupling_eV": 3.25, "valence_top_at": "zone-boundary point k = (1, 0, 0)", "conduction_bottom_at": "Γ", "valence_spin_splitting_meV": 0, "valence_spin_splitting_coefficient_α_eV_Å": 0, "conduction_spin_splitting_meV": 0, "conduction_spin_splitting_coefficient_α_eV_Å": 0}, "structure": {"cell": {"a": 12.953, "b": 6.144, "c": 7.611, "beta": 109.24}, "sites": [["K", "4i", 0.0077, 0, 0.2952], ["K", "4i", 0.3265, 0, 0.7645], ["Mo", "4i", 0.3503, 0, 0.2908], ["O", "4i", 0.4493, 0, 0.1802], ["O", "8j", 0.1343, 0.2659, 0.5699], ["S", "4i", 0.1811, 0, 0.0824]], "relaxed_in": "r²SCAN", "starting_structure": "a calculated one from the Materials Project"}, "ground_state": {"method": "r²SCAN", "program": "dft", "energy_above_hull_meV_per_atom": 0, "magnetic_order": "none"}, "notes_on_the_results": {"notes": ["Without the coupling, neither edge is a threefold level that lies clear of the other bands, so no split-off energy is given."]}, "run_times": {"this_property": ["r²SCAN+SOC single point with band energies (14 atoms, 36 k-points, with a search for the band edges over many further k-points): 18 s on 16 vCPUs (AMD EPYC)."]}}